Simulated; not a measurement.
{"formula": "Gd3AlVS7", "space_group": "P6_3", "property": "lattice thermal conductivity", "of": {"temperature_K": 300}, "method": {"name": "the phonons' Boltzmann equation with three-phonon, four-phonon and isotope scattering but none by spins, and wave-like tunnelling between branches, on forces from r²SCAN", "program": "The DFT code, phono3py 4.13 and FourPhonon 1.3, with our own scripts for the force constants", "known_error": "In our test of r²SCAN near 300 K on 44 crystals that are bonded in three dimensions, it lay typically 13% above single crystals' measured values and 50% above polycrystals', and one in ten was off by a factor of 2. None of those was a metal or a magnet, or held hydrogen."}, "notes": ["The crystal is taken as perfectly ordered, and any mixing of its elements on one kind of site, as in a solid solution, would usually lower the conductivity, and greatly if their masses differ widely.", "The conductivity is a mean over directions, for the perfect lattice as it is at 0 K, whether or not that survives to this temperature.", "The force constants were fitted to the forces in 58 randomly displaced supercells, with Born charges found by perturbation theory with PBEsol+U, on the crystal as relaxed in that, with a U of 2.4 eV on V.", "The strongest bonds set the cubic forces' share, which says little of a loosely held atom.", "The carriers' medians are weighted by the heat that each mode carries, and that of the free path needn't be the product of the other two. These medians follow whichever modes still carry the heat, so more scattering can raise them.", "Branches are counted from the lowest at each wavevector.", "The phonons' mesh has 225 wavevectors, and a listed mode's share of the heat is that of all its equivalent wavevectors together. The modes nearest Γ also stand for the longer waves that the mesh misses, so their shares, and those of the lowest frequencies, depend on the mesh.", "Tunnelling between branches is in the conductivity, and is left out of the shares of the heat and of the medians.", "An element's sites are numbered in the order in which the structure lists them.", "The heat capacity and the diffusivity too are the vibrations' alone.", "Wavevectors q are in the reciprocal axes of the conventional cell.", "The remaining notes are on the crystal's structure and ground state.", "r²SCAN can choose the wrong magnetic order, or give one to a crystal that really has none."], "caution": "The crystal's structure or ground state is in some doubt; see the notes after the results.", "structure": {"cell": {"a": 9.707, "c": 6.17}, "sites": [["Gd", "6c", 0.1535, 0.3782, 0], ["Al", "2b", "1/3", "2/3", 0.4246], ["V", "2a", 0, 0, 0.3363], ["S", "2b", "1/3", "2/3", 0.786], ["S", "6c", 0.1006, 0.2347, 0.5891], ["S", "6c", 0.0925, 0.5707, 0.273]], "relaxed_in": "r²SCAN", "starting_structure": "a calculated one from the Materials Project"}, "values": {"conductivity_W_per_m_K": 2.0, "conductivity_by_axis_W_per_m_K": {"a": 1.5, "b": 1.5, "c": 2.8}, "isotopically_pure_conductivity_W_per_m_K": 2.0, "conductivity_in_100_nm_grains_W_per_m_K": 1.4, "conductivity_by_axis_within_one_100_nm_grain_W_per_m_K": {"a": 1.1, "b": 1.1, "c": 1.9}, "frequency_below_which_heat_is_carried_in_100_nm_grains_cm-1": {"50%": 45, "90%": 153}, "percent_of_heat_by_the_lowest_three_branches_in_100_nm_grains": 64, "lattice_thermal_diffusivity_mm2_per_s": 1.1, "isochoric_heat_capacity_MJ_per_m3_K": 1.78, "heat_carriers": {"median_free_path_nm": 41, "median_speed_km_per_s": 2.3, "median_lifetime_ps": 15, "percent_of_heat_capacity_that_carries_half_the_heat": 0.53}, "frequency_below_which_heat_is_carried_cm-1": {"50%": 36, "90%": 118}, "percent_of_heat_by_frequency_cm-1": {"0 to 40": 56, "40 to 60": 21, "60 to 80": 7, "80 to 100": 4, "100 to 120": 3, "120 to 140": 2, "140 to 160": 1, "160 to 180": 3, "over 180": 4}, "percent_of_heat_by_branch": {"1": 27, "2": 25, "3": 23, "4": 4, "5": 1, "6": 1, "7 to 72": 19}, "modes_that_carry_the_most_heat": [{"branch": 3, "at": "q = (0, 0, 1/9)", "equivalent_wavevectors": 2, "frequency_cm-1": 28, "speed_km_per_s": 4.5, "lifetime_ps": 72, "percent_of_heat": 8.9}, {"branch": 3, "at": "q = (1/5, 0, 0)", "equivalent_wavevectors": 6, "frequency_cm-1": 35, "speed_km_per_s": 3.7, "lifetime_ps": 20, "percent_of_heat": 6.6}, {"branch": 1, "at": "q = (1/5, 0, 1/9)", "equivalent_wavevectors": 12, "frequency_cm-1": 24, "speed_km_per_s": 2.3, "lifetime_ps": 32, "percent_of_heat": 6.6}, {"branch": 2, "at": "q = (1/5, 0, 0)", "equivalent_wavevectors": 6, "frequency_cm-1": 23, "speed_km_per_s": 2.8, "lifetime_ps": 32, "percent_of_heat": 5.9}, {"branch": 3, "at": "q = (1/5, 0, 1/9)", "equivalent_wavevectors": 12, "frequency_cm-1": 45, "speed_km_per_s": 3.3, "lifetime_ps": 13, "percent_of_heat": 5.3}, {"branch": 2, "at": "q = (1/5, 0, 1/9)", "equivalent_wavevectors": 12, "frequency_cm-1": 27, "speed_km_per_s": 2.5, "lifetime_ps": 21, "percent_of_heat": 5.2}, {"branch": 1, "at": "q = (1/5, 0, 0)", "equivalent_wavevectors": 6, "frequency_cm-1": 21, "speed_km_per_s": 2.5, "lifetime_ps": 32, "percent_of_heat": 5.0}, {"branch": 1, "at": "q = (1/5, 0, 2/9)", "equivalent_wavevectors": 12, "frequency_cm-1": 35, "speed_km_per_s": 2.4, "lifetime_ps": 21, "percent_of_heat": 3.6}], "heat_capacity_weighted_anharmonic_linewidth_percent_of_frequency": 1.6, "cubic_forces_at_classical_thermal_displacements_percent_of_harmonic": 17, "four_phonon_percent_of_heat_carrying_phonons_scattering": 5, "tunnelling_percent_of_conductivity": 9}, "ground_state": {"method": "r²SCAN", "program": "dft", "energy_above_hull_meV_per_atom": 0, "magnetic_order": "antiferromagnetic", "kind_of_order_is_decided_in_this_method": false}, "notes_on_the_results": {"notes": ["The forces are those of the antiferromagnetic state that was calculated, at 0 K. Its spins then have less symmetry than the crystal, so the fit averages the force constants over their domains, and misses the harmonic forces by 0.6%. Heat that the spins carry is left out, and so is their scattering of phonons. That scattering would lower the lattice's part, above all where the spins are disordered. In our test at 300 K, MnF₂, MnO and MnTe, and NiO and Fe₂O₃ with a U, came out at 0.7 to 1.4 times their measured conductivities, but Cr₂O₃ at 3.4 times.", "The conductivity would be 5% higher without four-phonon scattering, and unchanged in the relaxation-time approximation.", "Our own correction for the longest sound waves, which phono3py's mesh samples poorly, gives 17% of the conductivity.", "The grains' walls are taken to scatter every phonon. The conductivity in grains includes 0.18 W/(m K) of tunnelling, which was calculated again with the walls' scattering added to the modes' widths. The values by axis within one grain include tunnelling.", "Tunnelling isn't calculated again for the mean values without four-phonon scattering and with one isotope of each element, but is held at 0.18 W/(m K).", "By the fitted force constants, the lowest optical mode at Γ is 48 cm⁻¹, moving the atoms mostly perpendicular to c, with 89% of its kinetic energy on Gd and 11% on S; and the lowest mode of the waves that double the cell, at M, is 42 cm⁻¹, moving the atoms mostly perpendicular to c, with 80% of its kinetic energy on Gd and 18% on S (10% on S3). A mode can be low because its atoms are heavy, so these shares needn't show which atom is held most loosely.", "A separate calculation of its harmonic spectrum, by frozen waves, found no imaginary mode at its own wavevectors.", "The remaining notes are on the crystal's structure and ground state.", "The magnetic order is undecided, since the lowest states are too close to rank with confidence.", "Without a U, the gap in r²SCAN of a compound with moments on an open d shell can be several times too narrow."]}, "run_times": {"this_property": ["Drawing of randomly displaced supercells: 2 s on 4 vCPUs (AMD EPYC).", "r²SCAN single point, 62 runs (spin-polarised): from 30 s (72 atoms, 3 k-points) to 4.5 min (120 atoms, 12 k-points) on 16 vCPUs (AMD EPYC), summing to 63 min.", "PBEsol+U single point, 2 runs (24 atoms, spin-polarised): 22 s (24 k-points) and 44 s (80 k-points) on 16 vCPUs (AMD EPYC).", "PBEsol+U relaxation (24 atoms, 45 k-points, spin-polarised, 6 steps): 72 s on 16 vCPUs (AMD EPYC).", "PBEsol+U single point with band energies, 3 runs (24 atoms, 80 k-points, spin-polarised): from 63 s (bands at 30 k-points) to 1.8 min (bands at 108 k-points) on 16 vCPUs (AMD EPYC), summing to 4.2 min.", "PBEsol+U DFPT permittivity and Born charges with their ground state (24 atoms, 48 k-points, further k-points of its own for the field's response, spin-polarised): 3.1 min on 16 vCPUs (AMD EPYC).", "phono3py and FourPhonon, phonon Boltzmann transport with three-phonon scattering and randomly sampled four-phonon processes, after a fit of force constants to given forces (24 atoms, 225 three-phonon q-points): 4.5 min on 16 vCPUs (AMD EPYC).", "Together these used 21 vCPU-hours."]}}